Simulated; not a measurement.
{"series": "Reduction of M(V) with 2 × fluoride, at a net charge of −2, to M(IV), with a proton for each electron", "what_changes": "the element M", "about": "These values are gathered from the members' own records, and the series may have further members that aren't given here. A pair of members is compared in the methods that have both. The methods disagree on it if two put it in opposite orders, each by more than any stated margin, and it's otherwise too close to tell if one is within that margin. Signs are counted likewise. A percentage is null where the mean size is within the margin. Agreement between methods doesn't show that they're right.", "quantities": [{"quantity": "standard potential against the hydrogen electrode, in V, with 12 outer waters", "methods_and_checks": ["Single points in def2-TZVPD and SMD water, with any CCSD(T) in a local approximation (DLPNO) and near its basis limit, on B3LYP-D4's structures and vibrations of the lowest forms that a learned potential proposed, at 25 °C. Any CCSD(T) has ωB97M-V's outer waters. All methods share their arrangements, which scatter by about 6 kJ/mol a solute, so small differences between members may be chance. Against 76 potentials that were measured, or follow from measured constants, ωB97M-V's values with 12 outer waters were 0.20 V off on average (34% of their mean size), with a mean error of +0.12. The other methods' average misses were: PBE0-D3(BJ) 0.19, r²SCAN-D4 0.31, CCSD(T) 0.08 (on 12). Between like-charged cases that differ only in the ion or the ligand, the 104 changes were off by 35% of their measured mean size, and 96% of the 83 of 0.2 V or more had the right sign. Within one oxidation state, the 46 changes were off by 14% of their measured mean size, and 100% of the 35 of 0.2 V or more had the right sign. The check of ωB97M-V, whose marks were 0.3 V, 50% and 85%, was passed."], "members": [{"member": "V", "note": "[VO₂F₂(OH)]²⁻ + H⁺ + e⁻ ⇌ [VOF₂(OH)₂]²⁻.", "ωB97M-V": 1.02, "PBE0-D3(BJ)": 0.9, "r²SCAN-D4": 0.28}, {"member": "Mo", "note": "[MoOF₂(OH)₃]²⁻ + H⁺ + e⁻ ⇌ [MoF₂(OH)₄]²⁻.", "ωB97M-V": -0.31, "PBE0-D3(BJ)": -0.33, "r²SCAN-D4": -0.62}], "agreement": {"margin": 0.05, "all methods": {"on_each_member's_sign": {"agree": 2, "disagree": 0}, "on_each_pair's_order": {"agree": 1, "disagree": 0}}, "PBE0-D3(BJ) against ωB97M-V": {"on_each_member's_sign": {"agree": 2, "disagree": 0}, "on_each_pair's_order": {"agree": 1, "disagree": 0}, "mean_difference": -0.07, "mean_absolute_difference_as_percent_of_the_mean_size": 10.5, "mean_absolute_difference_in_changes_between_members_as_percent_of_their_mean_size": 7.5}, "r²SCAN-D4 against ωB97M-V": {"on_each_member's_sign": {"agree": 2, "disagree": 0}, "on_each_pair's_order": {"agree": 1, "disagree": 0}, "mean_difference": -0.525, "mean_absolute_difference_as_percent_of_the_mean_size": 78.9, "mean_absolute_difference_in_changes_between_members_as_percent_of_their_mean_size": 32.3}}}, {"quantity": "standard potential against the hydrogen electrode, in V, with no outer waters", "methods_and_checks": ["Single points in def2-TZVPD and SMD water, with any CCSD(T) in a local approximation (DLPNO) and near its basis limit, on B3LYP-D4's structures and vibrations of the lowest forms that a learned potential proposed, at 25 °C. Each species' form was chosen by ωB97M-V, allowing for outer waters, and so needn't be its lowest without them, or in another method. Against 76 potentials that were measured, or follow from measured constants, ωB97M-V's values with no outer waters were 0.47 V off on average (83% of their mean size), with a mean error of +0.43. The other methods' average misses were: PBE0-D3(BJ) 0.36, r²SCAN-D4 0.27, LC-ωPBE-D3(BJ) 0.44, CCSD(T) 0.29 (on 12). Between like-charged cases that differ only in the ion or the ligand, the 104 changes were off by 29% of their measured mean size, and 99% of the 83 of 0.2 V or more had the right sign. Within one oxidation state, the 46 changes were off by 18% of their measured mean size, and 100% of the 35 of 0.2 V or more had the right sign. The check of ωB97M-V, whose marks were 0.3 V, 50% and 85%, was missed."], "members": [{"member": "V", "note": "[VO₂F₂(OH)]²⁻ + H⁺ + e⁻ ⇌ [VOF₂(OH)₂]²⁻.", "ωB97M-V": 0.91, "PBE0-D3(BJ)": 0.75, "r²SCAN-D4": 0.18, "LC-ωPBE-D3(BJ)": 0.9}, {"member": "Mo", "note": "[MoOF₂(OH)₃]²⁻ + H⁺ + e⁻ ⇌ [MoF₂(OH)₄]²⁻.", "ωB97M-V": -0.27, "PBE0-D3(BJ)": -0.38, "r²SCAN-D4": -0.66, "LC-ωPBE-D3(BJ)": -0.21}], "agreement": {"margin": 0.05, "all methods": {"on_each_member's_sign": {"agree": 2, "disagree": 0}, "on_each_pair's_order": {"agree": 1, "disagree": 0}}, "PBE0-D3(BJ) against ωB97M-V": {"on_each_member's_sign": {"agree": 2, "disagree": 0}, "on_each_pair's_order": {"agree": 1, "disagree": 0}, "mean_difference": -0.135, "mean_absolute_difference_as_percent_of_the_mean_size": 22.9, "mean_absolute_difference_in_changes_between_members_as_percent_of_their_mean_size": 4.2}, "r²SCAN-D4 against ωB97M-V": {"on_each_member's_sign": {"agree": 2, "disagree": 0}, "on_each_pair's_order": {"agree": 1, "disagree": 0}, "mean_difference": -0.56, "mean_absolute_difference_as_percent_of_the_mean_size": 94.9, "mean_absolute_difference_in_changes_between_members_as_percent_of_their_mean_size": 28.8}, "LC-ωPBE-D3(BJ) against ωB97M-V": {"on_each_member's_sign": {"agree": 2, "disagree": 0}, "on_each_pair's_order": {"agree": 1, "disagree": 0}, "mean_difference": 0.025, "mean_absolute_difference_as_percent_of_the_mean_size": 5.9, "mean_absolute_difference_in_changes_between_members_as_percent_of_their_mean_size": 5.9}}}]}